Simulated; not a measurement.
{"formula": "V2O5", "space_group": "Pmmn", "property": "Seebeck coefficient against doping and temperature", "of": {"carriers": "holes"}, "method": {"name": "Boltzmann equation at a constant relaxation time, on HSE06's bands with spin–orbit coupling, as our own script fitted them to its levels and r²SCAN's", "program": "The DFT code and BoltzTraP2 26.3.1", "known_error": "In our only tests with gaps over 1 eV in r²SCAN, on three oxides and TiCoSb, whose gaps reach 2.2 eV, it fell short of all 14 measured coefficients, typically by a third. Our checks add no k-points between the lines that a note describes, so a value can occasionally be off by several times what they show, above all where many bands cross near an edge, as in a supercell."}, "notes": ["Each mass is that of one parabolic band with as many holes and the same conductivity or Seebeck coefficient.", "The values without an axis are for grains of all orientations side by side.", "While one sign of carrier conducts, the coefficient depends on how the relaxation time changes with energy, and not on its length. The second set of values has scattering in proportion to the density of states, which in doped crystals missed measurements by more, nearly always falling short, and sometimes had the wrong sign.", "Doping only moves the Fermi level in the static crystal's bands, which is crude at 10²¹ per cm³. Phonon drag and polarons are left out, and whether the crystal can be so doped or so heated isn't calculated.", "The remaining notes are on the crystal's structure and ground state.", "A real form can lie above another if it is made at high pressure or temperature. DFT can also misrank two forms, as r²SCAN puts rutile above anatase, and hcp Co above bcc.", "In our tests on thirteen oxides of pentavalent V, the gap in r²SCAN was from 13% narrower than the measured one to 30% wider, and more often wider."], "caution": "Some of these results are doubtful; see the notes after them.", "values": {"net_doping_per_cm3": [1e+18, 1e+19, 1e+20, 1e+21], "seebeck_coefficient_microvolt_per_K": {"300 K": [694, 496, 300, 124], "600 K": [785, 587, 389, 201], "900 K": [840, 642, 444, 252]}, "seebeck_coefficient_with_scattering_by_density_of_states_microvolt_per_K": {"300 K": [653, 455, 259, 84], "600 K": [731, 532, 335, 146], "900 K": [784, 585, 387, 196]}, "seebeck_coefficient_by_axis_microvolt_per_K": {"a": {"300 K": [686, 488, 291, 110], "600 K": [770, 572, 374, 186], "900 K": [835, 636, 439, 249]}, "b": {"300 K": [730, 532, 341, 175], "600 K": [825, 626, 428, 231], "900 K": [862, 664, 465, 267]}, "c": {"300 K": [693, 494, 298, 122], "600 K": [783, 585, 388, 199], "900 K": [838, 640, 442, 250]}}, "conductivity_over_relaxation_time_1e18_per_ohm_m_s": {"300 K": [0.011, 0.11, 1.1, 11], "600 K": [0.01, 0.1, 1.0, 9.7], "900 K": [0.009, 0.09, 0.89, 8.6]}, "conductivity_over_relaxation_time_by_axis_1e18_per_ohm_m_s": {"a": {"300 K": [0.007, 0.07, 0.7, 6.3], "600 K": [0.0056, 0.056, 0.56, 5.1], "900 K": [0.0047, 0.047, 0.47, 4.4]}, "b": {"300 K": [0.0024, 0.024, 0.24, 2.9], "600 K": [0.003, 0.03, 0.3, 3.2], "900 K": [0.0031, 0.031, 0.31, 3.1]}, "c": {"300 K": [0.025, 0.25, 2.5, 23], "600 K": [0.022, 0.22, 2.2, 21], "900 K": [0.019, 0.19, 1.9, 18]}}, "fermi_level_below_the_valence_band_top_eV": {"300 K": [-0.15, -0.09, -0.02, 0.06], "600 K": [-0.35, -0.23, -0.11, 0.03], "900 K": [-0.58, -0.4, -0.22, -0.03]}, "conductivity_mass_in_electron_masses": {"300 K": [2.5, 2.5, 2.5, 2.6], "600 K": [2.8, 2.8, 2.8, 2.9], "900 K": [3.1, 3.1, 3.2, 3.3]}, "seebeck_mass_in_electron_masses": {"300 K": [4.7, 4.7, 4.7, 4.7], "600 K": [4.8, 4.8, 4.8, 4.8], "900 K": [4.9, 4.9, 4.9, 4.9]}, "highest_power_factor_over_relaxation_time_1e10_W_per_m_K2_s": {"300 K": 17, "600 K": 39, "900 K": 55}, "doping_at_that_power_factor_per_cm3": {"300 K": 8e+20, "600 K": 1e+21, "900 K": 1e+21}, "seebeck_coefficient_at_that_power_factor_microvolt_per_K": {"300 K": 137, "600 K": 201, "900 K": 252}, "gap_of_these_bands_eV": 3.26}, "structure": {"origin_choice": 2, "cell": {"a": 3.535, "b": 11.564, "c": 4.222}, "sites": [["V", "4e", 0.25, 0.1018, 0.1118], ["O", "2a", 0.25, 0.25, 1.0064], ["O", "4e", 0.25, 0.1032, 0.4852], ["O", "4e", 0.25, 0.5687, 0.9962]], "relaxed_in": "r²SCAN+rVV10", "starting_structure": "a calculated one from the Materials Project"}, "ground_state": {"method": "r²SCAN+rVV10", "program": "dft", "energy_above_hull_meV_per_atom": 13, "magnetic_order": "none"}, "notes_on_the_results": {"notes": ["The bands are r²SCAN's, corrected by a fit to HSE06's own levels at 42 k-points. Near the edges the fit misses a point that is left out of it by about 6 meV, on average.", "The bands have a gap of 3.26 eV, against a gap of 2.06 eV in r²SCAN with spin–orbit coupling.", "Within 0.3 eV of their top, the valence bands have maxima at the zone-boundary point k = (0.5, 0, 0.5) (one valley, shared by 2 bands), at the zone-boundary point k = (0.5, 0.5, 0.5) (one valley, shared by 2 bands, 0.05 eV lower) and at the zone-boundary point k = (0.5, 0, 0.5) (one valley, 0.24 eV lower). Here k is in the reciprocal axes of the conventional cell. Valleys with a barrier of under 15 meV between them count as one. Where two bands cross, the interpolation can make the crossing look like a valley.", "The sums count the calculated bands' states within 1.2 eV of the band edges, with BoltzTraP2's limit on the Fermi function's argument (fd._FD_XMAX) set to 60. For the second set, our script finds the mean squared velocity at each energy in bins of 0.005 meV, on up to eight randomly shifted k-meshes.", "BoltzTraP2 interpolated the bands from 540 k-points that symmetry leaves distinct, and misses further points near the edges by about 1 meV. The crystal's lattice planes lie up to 11.6 Å apart, so each k-point near a band edge was put on a line of 16 across the zone, at right angles to those planes. As a check, the sums were repeated with lines of half as many, and with a Fourier series that is smoother from one line to the next, each time with other random shifts. That changes the given tables of Seebeck coefficients and conductivities by 4% or less, with a coefficient's size taken as at least 86 μV/K and at most 500.", "The highest power factor is sought among the dopings of 10¹⁷ to 10²¹ per cm³ that give the coefficient the carriers' own sign, and leave the Fermi level within 0.5 eV of the gap. At 600 and 900 K it is still rising at one of those limits.", "The remaining notes are on the crystal's structure and ground state.", "The crystal's relaxation moved far from the starting structure.", "The crystal lies 13 meV per atom above another structure of this formula, one from our own calculations in space group P4/n."]}, "run_times": {"this_property": ["r²SCAN single point, 2 runs (14 atoms): 8 s (48 k-points) and 14 s (224 k-points) on 4 vCPUs (AMD EPYC).", "r²SCAN single point with band energies (14 atoms, 48 k-points, bands at 97 k-points): 6 s on 16 vCPUs (AMD EPYC).", "r²SCAN single point with band energies, 2 runs (14 atoms, 48 k-points): 8 s (bands at 8 k-points) and 10 s (bands at 31 k-points) on 4 vCPUs (AMD EPYC).", "r²SCAN+SOC single point with band energies, 9 runs (14 atoms, 48 k-points): from 8 s (bands at 8 k-points) to 46 s (bands at 107 k-points) on 16 vCPUs, summing to 3.0 min.", "Gaussian-process model of a hybrid's correction to the bands, 3 runs: 1 to 2 s each on 4 vCPUs (AMD EPYC), summing to 4 s.", "HSE06+SOC single point with band energies, 2 runs (14 atoms, 30 k-points, light settings): 53 s (bands at 18 k-points) and 82 s (bands at 12 k-points) on 16 vCPUs (AMD EPYC).", "BoltzTraP2, band interpolation and Boltzmann transport, 3 runs (14 atoms, 10 bands): from 27 s (300 irreducible k-points) to 34 s (540 irreducible k-points) on 4 vCPUs (Intel Xeon), summing to 92 s.", "BoltzTraP2, band interpolation and search for valleys (14 atoms, 10 bands, 119 irreducible k-points): 4 s on 4 vCPUs (Intel Xeon).", "Together these used 94 vCPU-minutes."]}}